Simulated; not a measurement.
{"formula": "YRh", "space_group": "Pm-3m", "property": "relaxed structure and ground state", "method": {"name": "vdW-DF3-opt2", "program": "VASP 6.6.1", "in_general": "The crystal is relaxed with density functional theory in VASP, a plane-wave PAW code, using vdW-DF3-opt2, a nonlocal van der Waals functional, with spin. DFT starts from a learned potential's guess (PET-MAD or PET-OMat) where that lies near the starting structure, and from the starting structure too where the guess goes far. A few collinear magnetic orders are tried wherever a moment survives, and the relaxation keeps the starting symmetry unless such an order lowers it. All this is at 0 K, for perfectly ordered crystals, without zero-point energy, spin–orbit coupling or a Hubbard U. VASP gives the energies, forces and stresses, and our own optimiser moves the atoms and the cell, with the stress corrected for the finite cutoff."}, "values": {"volume_Å3_per_atom": 19.71, "density_g_per_cm3": 8.08, "formation_energy_eV_per_atom": -0.864, "band_gap_eV": 0.0, "magnetic_order": "none"}, "structure": {"cell": {"a": 3.403}, "sites": [["Y", "1a", 0, 0, 0], ["Rh", "1b", 0.5, 0.5, 0.5]], "relaxed_in": "vdW-DF3-opt2", "starting_structure": "a measured one from the Crystallography Open Database", "before_relaxation": {"space_group": "Pm-3m", "cell": {"a": 3.407}, "sites": [["Y", "1a", 0, 0, 0], ["Rh", "1b", 0.5, 0.5, 0.5]]}}, "measured": ["Measured at an unlisted temperature: a = 3.407 Å (Dwight et al., Acta Crystallographica 18, 835, 1965; COD 2310893). The relaxed volume is 0.3% smaller."], "notes_on_the_results": {"notes": ["Relaxed YRh: space group Pm-3m, 2 atoms in the primitive cell, 19.71 Å³ per atom, 8.08 g/cm³", "Neighbours: Y has 8 Rh at 2.95 Å and 6 Y at 3.40 Å. Rh has 8 Y at 2.95 Å and 6 Rh at 3.40 Å.", "Formation energy: −0.864 eV per atom, from hcp Y (space group P6_3/mmc) and fcc Rh (space group Fm-3m).", "Magnetism: no moments. No lower state came from starting with parallel spins.", "Band gap (vdW-DF3-opt2): none, so it is a metal. The density of states at the Fermi level, averaged over about 0.1 eV, is 0.48 per eV per atom."]}, "run_times": {"this_calculation": ["VASP, vdW-DF3-opt2 single point, 3 runs (2 atoms, light settings): from 14 s (11×11×11 k-mesh) to 35 s (11×11×11 k-mesh, spin-polarised) on 16 vCPUs, summing to 66 s.", "The learned potential PET-OMat, finite-difference Hessian to precondition DFT's relaxation, 2 runs (2 atoms): 10 to 11 s each on 4 vCPUs (Intel Xeon).", "VASP, vdW-DF3-opt2 relaxation, 2 runs (2 atoms, 3 steps): 37 s (1,372 k-points) and 61 s (2,916 k-points) on 16 vCPUs (Intel Xeon).", "VASP, vdW-DF3-opt2 single point with band energies (2 atoms, 1,024 k-points, bands at 118 k-points): 22 s on 16 vCPUs (Intel Xeon).", "Together these used 51 vCPU-minutes."]}}